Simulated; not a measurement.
{"formula": "Cs3NaMo2S8", "space_group": "P-3m1", "property": "Bader charges", "method": {"name": "r²SCAN+rVV10, with Bader's analysis of the density", "program": "our DFT code", "known_error": "In our tests on over 100 crystals, our DFT code's and VASP's mean charges of an element differed by 0.01 e in the median, and by about 0.3 e at most, in perchlorates, where our DFT code's match a calculation with all the electrons."}, "notes": ["Sites are numbered by element in the order of the structure's list, and are given only where an element's atoms differ by 0.05 e or more.", "A Bader charge is not an oxidation state: in a salt it's usually smaller, and in an alloy it also counts how the atoms share the space.", "Our own script averages the atoms' charges, and gives any maximum of the density on a bond between two like atoms of a non-metal or metalloid to those atoms.", "The remaining notes are on the crystal's structure and ground state.", "The gap in r²SCAN+rVV10 is typically 20 to 30% too narrow, by our tests."], "values": {"mean_charges_e": {"Cs": 0.84, "Na": 0.87, "Mo": 1.65, "S": -0.84}, "charges_of_unlike_sites_e": {"S1": -0.72, "S2": -0.87}, "mean_basin_volumes_Å3": {"Cs": 37.6, "Na": 9.2, "Mo": 14.5, "S": 35.3}}, "structure": {"cell": {"a": 7.203, "c": 9.654}, "sites": [["Cs", "1a", 0, 0, 0], ["Cs", "2d", "1/3", "2/3", 0.3586], ["Na", "1b", 0, 0, 0.5], ["Mo", "2d", "1/3", "2/3", 0.7743], ["S", "2d", "1/3", "2/3", 0.9978], ["S", "6i", 0.1686, 0.8314, 0.6949]], "relaxed_in": "r²SCAN+rVV10", "starting_structure": "a calculated one from the Alexandria database"}, "ground_state": {"method": "r²SCAN+rVV10", "program": "our DFT code", "energy_above_hull_meV_per_atom": 26, "magnetic_order": "none"}, "run_times": {"this_property": ["Our DFT code, r²SCAN+rVV10 single point with Bader charges (14 atoms, 100 k-points): 34 s on 4 vCPUs (Intel Xeon)."]}}